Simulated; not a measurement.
{"formula": "Sr4Bi2O", "space_group": "I4mm", "property": "large polarons", "method": {"name": "r²SCAN+rVV10, by Fröhlich's model and Feynman's solution of it, from the band masses, the Born charges and the vibrations at Γ, with the response to a field in r²SCAN", "program": "dft", "known_error": "In our tests on six simple semiconductors and halides, the electrons' coupling lay within 20% of the value that follows from measurements in five (listed by Devreese, arXiv:cond-mat/0004497) and was half of it in CuCl (whose measured phonon we took from memory), and holes, edges of d or f bands and compounds of Pb, Bi or Po weren't tested."}, "notes": ["Spin–orbit coupling is left out. Where an edge is made of the levels of Bi, other than s levels, it can change that carrier's mass severalfold, and the other values change with the mass.", "Masses are in electron masses, at the polar phonons' energy from each band edge, and α is the Fröhlich coupling. The model leaves out short-range forces, which can trap a carrier whatever its α.", "Here k is in the reciprocal vectors of the cell that is given.", "The remaining notes are on the crystal's structure and ground state.", "Without spin–orbit coupling, the gap in r²SCAN+rVV10 of a compound of Pb, Bi or Po can be far wider than the real one, as it is in PbTe and Bi₂Te₃.", "With spin–orbit coupling a gap in r²SCAN+rVV10 is usually too narrow, so it needn't be nearer the real one than the gap without."], "caution": "Some of these results are doubtful; see the notes after them.", "values": {"electron_frohlich_coupling": 1.1, "electron_polaron_binding_meV": 22, "electron_polaron_mass_m_e": 0.28, "hole_frohlich_coupling": 1.33, "hole_polaron_binding_meV": 27, "hole_polaron_mass_m_e": 0.46, "mean_longitudinal_polar_phonon_meV": 20}, "structure": {"cell": {"a": 4.995, "c": 17.521}, "sites": [["Sr", "2a", 0, 0, 0], ["Sr", "2a", 0, 0, 0.3353], ["Sr", "4b", 0, 0.5, 0.1631], ["Bi", "2a", 0, 0, 0.5253], ["Bi", "2a", 0, 0, 0.8028], ["O", "2a", 0, 0, 0.1549]], "relaxed_in": "r²SCAN+rVV10", "starting_structure": "a calculated one from the Materials Project"}, "ground_state": {"method": "r²SCAN+rVV10", "program": "dft", "energy_above_hull_meV_per_atom": 0, "magnetic_order": "none"}, "notes_on_the_results": {"notes": ["ε∞ is 8.10 and ε₀ is 22.6, and 1/ε∞ − 1/ε₀, as a mean over directions, is 0.0778. The longitudinal polar modes that screen most lie between 12 and 40 meV. One mean stands for them only roughly.", "Electrons, at the zone-boundary point k = (0, 0, 1): the conductivity mass is 0.23, and α uses ⟨√m⟩² = 0.26. Summed over the polar modes, α is 1.10, and with a mean phonon of 20 meV the length √(ħ/2mω) is 27.4 Å. The polaron is bound by 22.1 meV, and its mass is 0.28. With the band's anisotropy, the coupling is taken to add to the polaron's mass as α = 1.22 would in a round band. By direction and band, the masses run from about 0.16 to 0.82 or more, so one mass stands for them only roughly.", "Holes, at Γ: the conductivity mass is 0.35, and α uses ⟨√m⟩² = 0.37, over 2 bands. Summed over the polar modes, α is 1.33, and with a mean phonon of 20 meV the length √(ħ/2mω) is 22.6 Å. The polaron is bound by 26.8 meV, and its mass is 0.46. With the band's anisotropy, the coupling is taken to add to the polaron's mass as α = 1.57 would in a round band. By direction and band, the masses run from about 0.098 to 1.5 or more, so one mass stands for them only roughly.", "With so narrow a calculated gap, ε∞ and a light band's mass can be far off, and the polarons' values with them."]}, "run_times": {"this_property": ["r²SCAN+rVV10 finite-difference Γ-point phonons with their ground state, 2 runs (7 atoms): 40 s (100 k-points) and 2.0 min (392 k-points) on 16 vCPUs (AMD EPYC).", "r²SCAN DFPT permittivity and Born charges with their ground state (7 atoms, 100 k-points, further k-points of its own for the field's response): 29 s on 16 vCPUs (AMD EPYC).", "r²SCAN+rVV10 single point with band energies, 2 runs (7 atoms, 75 k-points, bands at 49 k-points): 20 s each on 4 vCPUs (AMD EPYC).", "Together these used 54 vCPU-minutes."]}}